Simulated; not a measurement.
{"formula": "La4MgTi3O12", "space_group": "P-1", "property": "magnetic ordering temperature, exchange couplings and magnons", "method": {"name": "r²SCAN+U (U = 1.4 eV on Ti) fit to collinear orders' energies, with a classical Monte Carlo", "program": "The DFT code and UppASD 6.0.2", "known_error": "On oxides and fluorides with a U it was mostly too low, and came within a quarter of the measured ordering temperature for 7 of 9 in our first test but only 1 of 11 in a second, where it gave 0.1 to 2 times the measured one, and it was far too high for a ferromagnetic iodide."}, "notes": ["These values belong to the calculated collinear order, which may well not be the real one, and another order would have others.", "The couplings are from the energies of collinear orders, with the relaxed crystal held. 21 runs were made, in cells of up to 40 atoms. The k-meshes have 36 to 72 points.", "The Curie–Weiss temperature is much rougher than an ordering temperature, and can have the wrong sign where couplings compete.", "A coupling's neighbours are the number of such pairs that an atom of its first site has, on average.", "With the same couplings, quantum spins S would have mean-field and Curie–Weiss temperatures (S + 1)/S times as large as these classical ones.", "With a U the couplings and magnons may still be too strong. Classical spins order too low, which can hide that in the temperature.", "An element's sites are numbered as they come in the structure.", "The remaining notes are on the crystal's structure and ground state.", "r²SCAN+U can choose the wrong magnetic order, or give one to a crystal that really has none.", "A U can give moments to a compound with one d electron that really has none, as it does the metal SrVO₃, and VO₂, whose ions really pair."], "caution": "The crystal's structure or ground state is in some doubt; see the notes after the results.", "structure": {"cell": {"a": 5.6, "b": 5.631, "c": 7.894, "alpha": 89.15, "beta": 90, "gamma": 89.62}, "sites": [["La", "2i", 0.0107, 0.4543, 0.2476], ["La", "2i", 0.496, 0.9628, 0.2489], ["Mg", "1a", 0, 0, 0], ["Ti", "1b", 0, 0, 0.5], ["Ti", "1e", 0.5, 0.5, 0], ["Ti", "1h", 0.5, 0.5, 0.5], ["O", "2i", 0.0812, 0.9836, 0.7463], ["O", "2i", 0.2243, 0.7058, 0.0419], ["O", "2i", 0.2115, 0.6989, 0.4575], ["O", "2i", 0.2952, 0.204, 0.4574], ["O", "2i", 0.2929, 0.2215, 0.0432], ["O", "2i", 0.4191, 0.4868, 0.7569]], "relaxed_in": "r²SCAN+U (U = 1.4 eV on Ti)", "starting_structure": "a calculated one from the Materials Project"}, "values": {"curie_temperature_K": 22, "mean_field_temperature_K": 40, "curie_weiss_temperature_K": 40, "model_keeps_the_order": true, "magnon_bandwidth_meV": 45, "spin_wave_stiffness_meV_Å2": 50, "exchange_stiffness_pJ_per_m": 0.16, "mean_spins_with_what_they_induce_μB": {"Ti1": 1.0, "Ti3": 1.0}, "chief_couplings": [{"pair": "Ti1–Ti3", "distance_Å": 3.96, "neighbours": 2, "J_meV": 1.52}, {"pair": "Ti1–Ti3", "distance_Å": 3.98, "neighbours": 2, "J_meV": 3.89}, {"pair": "Ti1–Ti1", "distance_Å": 5.6, "neighbours": 2, "J_meV": -0.31}, {"pair": "Ti1–Ti1", "distance_Å": 5.63, "neighbours": 2, "J_meV": -0.91}, {"pair": "Ti1–Ti1", "distance_Å": 7.91, "neighbours": 2, "J_meV": 0.23}, {"pair": "Ti3–Ti3", "distance_Å": 5.63, "neighbours": 2, "J_meV": 0.07}, {"pair": "Ti3–Ti3", "distance_Å": 7.89, "neighbours": 2, "J_meV": 0.53}, {"pair": "Ti3–Ti3", "distance_Å": 7.91, "neighbours": 2, "J_meV": -0.11}]}, "ground_state": {"method": "r²SCAN+U", "program": "dft", "energy_above_hull_meV_per_atom": 2, "magnetic_order": "ferromagnetic", "kind_of_order_is_decided_in_this_method": false}, "notes_on_the_results": {"notes": ["They are fitted to E = −Σ J e·e over pairs of unit vectors, so a positive J favours parallel spins. There are 10 couplings, out to 7.9 Å, which take in those of longer bonds. Of the couplings, 2 are too small to tell from none, and taken as none. The fit misses the energies by 0.03 meV per spin, where those energies span 11 meV per spin.", "All of one atom's couplings add up to: Ti1 +8.85, Ti3 +11.8 meV.", "In the model this order is stable against every small turn, so no spiral, canting or other order lies lower.", "The magnons are from linear spin-wave theory without anisotropy. Their stiffness is the geometric mean of three principal values that run from 33 to 110 meV Å².", "The remaining notes are on the crystal's structure and ground state.", "Learned potentials relaxed some other structures of this formula and put them higher, and DFT didn't calculate them, so one may still be lower.", "The magnetic order is undecided, since the lowest states are too close to rank with confidence.", "The gap depends on the order: in r²SCAN+U and on the same k-points, another state, with opposed spins and no net moment, has a gap that is 0.09 eV wider."]}, "run_times": {"this_property": ["r²SCAN+U single point, 21 runs (spin-polarised): from 18 s (20 atoms, 72 k-points) to 95 s (40 atoms, 40 k-points) on 16 vCPUs (AMD EPYC), summing to 17 min.", "UppASD, classical Heisenberg Monte Carlo temperature scan with the model's ground state and spin waves (2 spins and 10 couplings per cell, supercells of some thousands of spins): 19 s on 16 vCPUs (AMD EPYC).", "Together these used 4.6 vCPU-hours."]}}